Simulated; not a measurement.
{"formula": "MnTiO3", "space_group": "R-3", "property": "the optical frequencies, with the atoms that move in each", "method": {"name": "lattice dynamics at Γ, starting from the crystal as relaxed in vdW-DF3-opt2", "program": "VASP 6.6.1", "run_in": "vdW-DF3-opt2", "as_run": ["VASP calculated the vibrations at Γ from displacements in vdW-DF3-opt2, for the relaxed crystal, in its magnetic order."], "in_general": "The harmonic frequencies at the zone centre of the primitive cell are calculated in the ground state's own method and magnetic order, for a metal or an insulator. They leave out the longitudinal shift, anharmonicity and the rest of the zone, so they can't show that a crystal is stable. Against 15 or more crystals' measurements, r²SCAN's and HSE06's highest frequency was typically 2 or 3% off, more if soft. Our DFT code gives the force constants, or VASP the forces on displaced atoms, from which our own scripts take them. The scripts impose the crystal's symmetry and the acoustic sum rule, and find the modes."}, "notes": ["VASP calculated the vibrations at Γ from displacements in vdW-DF3-opt2, for the relaxed crystal, in its magnetic order."], "structure": {"cell": {"a": 5.101, "c": 14.157}, "sites": [["Mn", "6c", 0, 0, 0.143], ["Ti", "6c", 0, 0, 0.353], ["O", "18f", 0.016, 0.371, 0.9214]], "relaxed_in": "vdW-DF3-opt2", "starting_structure": "a measured one from the Crystallography Open Database"}, "values": {"lowest_optical_vibration_at_Γ_in_cm⁻¹": 160, "highest_vibration_at_Γ_without_the_longitudinal_shift_in_cm⁻¹": 628}, "notes_on_the_results": {"notes": ["Optical vibrations at Γ in cm⁻¹, each with the element that has the largest share of its kinetic energy: 160 (89% Mn), 183 (×2, 91% Mn), 206 (×2, 57% Mn), 213 (52% Mn), 231 (88% Ti), 254 (×2, 93% O), 279 (×2, 74% O), 320 (×2, 54% Ti), 350 (71% O), 353 (99% O), 391 (×2, 92% O), 443 (×2, 73% O), 454 (57% O), 459 (98% O), 493 (×2, 86% O), 573 (×2, 86% O), 607 (99% O), 628 (95% O). In a polar crystal these are the transverse frequencies.", "Each element's frequency in cm⁻¹, if one of its atoms moved in every primitive cell, all in step, with the other atoms held, as a root mean square over sites and directions: Mn 190, Ti 325 and O 421. The root mean square of all the frequencies at Γ, with the three acoustic ones as zero, is 367 cm⁻¹."]}, "run_times": {"this_calculation": ["VASP, vdW-DF3-opt2 forces in one displaced cell for Γ phonons, 10 runs (10 atoms, 6×6×6 k-mesh, spin-polarised): 5.0 to 9.5 min each on 16 vCPUs (AMD EPYC), summing to 66 min."]}}